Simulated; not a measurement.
{"series": "dissociative adsorption, as the strain changes (reaction: SiH₄(g) → SiH₃* + H*; crystal: Si₀.₂₅Ge₀.₇₅; face: (001)-2×1; cover of the other sites: none; at the two atoms of one dimer (bare Si and bare Si))", "what_changes": "the strain", "about": "These values are gathered from the members' own records, and the series may have further members that aren't given here. A pair of members is compared in the methods that have both. The methods disagree on it if two put it in opposite orders, each by more than any stated margin, and it's otherwise too close to tell if one is within that margin. Signs are counted likewise. A percentage is null where the mean size is within the margin. Agreement between methods doesn't show that they're right.", "quantities": [{"quantity": "the barrier from the lowest earlier minimum on the surface to the saddle, in eV", "methods_and_checks": ["Plane-wave PAW DFT on slabs in the DFT code, with no zero-point terms. A learned potential proposed the structures, r²SCAN+rVV10 converged them, and any other method is a single point on those. This sort of step missed our check against measurements. Against 3 measured activation energies of hydrides' and HCl's sticking on Si(001) and Ge(001), with zero-point terms added and the lowest of our mechanisms for each, r²SCAN+rVV10 was off by 0.33 eV on average (98% of their mean size), and too low in each. On the same structures the error was 0.26 eV (77%) in HSE06-D3(BJ), 0.21 eV (62%) in rev-vdW-DF2, 0.19 eV (57%) in RPBE. An apparent activation energy of sticking is only a rough measure of the saddle's energy from the gas. RPBE has no dispersion term, so can put a state that dispersion binds, as it does a large adsorbed molecule, far too high. The methods' agreement is therefore also counted without it."], "members": [{"member": "that of growth on Si", "r²SCAN+rVV10": 0.28, "HSE06-D3(BJ)": 0.33, "rev-vdW-DF2": 0.38, "RPBE": 0.36}, {"member": "none", "r²SCAN+rVV10": 0.22, "HSE06-D3(BJ)": 0.25, "rev-vdW-DF2": 0.31, "RPBE": 0.31}], "agreement": {"margin": 0.03, "all methods but RPBE": {"on_each_member's_sign": {"agree": 2, "disagree": 0}, "on_each_pair's_order": {"agree": 1, "disagree": 0}}, "all methods": {"on_each_member's_sign": {"agree": 2, "disagree": 0}, "on_each_pair's_order": {"agree": 1, "disagree": 0}}, "HSE06-D3(BJ) against r²SCAN+rVV10": {"on_each_member's_sign": {"agree": 2, "disagree": 0}, "on_each_pair's_order": {"agree": 1, "disagree": 0}, "mean_difference": 0.04, "mean_absolute_difference_as_percent_of_the_mean_size": 16.0, "mean_absolute_difference_in_changes_between_members_as_percent_of_their_mean_size": 33.3}, "rev-vdW-DF2 against r²SCAN+rVV10": {"on_each_member's_sign": {"agree": 2, "disagree": 0}, "on_each_pair's_order": {"agree": 1, "disagree": 0}, "mean_difference": 0.095, "mean_absolute_difference_as_percent_of_the_mean_size": 38.0, "mean_absolute_difference_in_changes_between_members_as_percent_of_their_mean_size": 16.7}, "RPBE against r²SCAN+rVV10": {"on_each_member's_sign": {"agree": 2, "disagree": 0}, "on_each_pair's_order": {"agree": 1, "disagree": 0}, "mean_difference": 0.085, "mean_absolute_difference_as_percent_of_the_mean_size": 34.0, "mean_absolute_difference_in_changes_between_members_as_percent_of_their_mean_size": 16.7}}}, {"quantity": "the largest rise on the whole way from the reactants to the products, any desorption included, in eV", "methods_and_checks": ["Plane-wave PAW DFT on slabs in the DFT code, with no zero-point terms. A learned potential proposed the structures, r²SCAN+rVV10 converged them, and any other method is a single point on those. This sort of step missed our check against measurements. Against 3 measured activation energies of hydrides' and HCl's sticking on Si(001) and Ge(001), with zero-point terms added and the lowest of our mechanisms for each, r²SCAN+rVV10 was off by 0.33 eV on average (98% of their mean size), and too low in each. On the same structures the error was 0.26 eV (77%) in HSE06-D3(BJ), 0.21 eV (62%) in rev-vdW-DF2, 0.19 eV (57%) in RPBE. An apparent activation energy of sticking is only a rough measure of the saddle's energy from the gas. RPBE has no dispersion term, so can put a state that dispersion binds, as it does a large adsorbed molecule, far too high. The methods' agreement is therefore also counted without it."], "members": [{"member": "that of growth on Si", "r²SCAN+rVV10": 0.28, "HSE06-D3(BJ)": 0.33, "rev-vdW-DF2": 0.38, "RPBE": 0.44}, {"member": "none", "r²SCAN+rVV10": 0.22, "HSE06-D3(BJ)": 0.25, "rev-vdW-DF2": 0.31, "RPBE": 0.38}], "agreement": {"margin": 0.03, "all methods but RPBE": {"on_each_member's_sign": {"agree": 2, "disagree": 0}, "on_each_pair's_order": {"agree": 1, "disagree": 0}}, "all methods": {"on_each_member's_sign": {"agree": 2, "disagree": 0}, "on_each_pair's_order": {"agree": 1, "disagree": 0}}, "HSE06-D3(BJ) against r²SCAN+rVV10": {"on_each_member's_sign": {"agree": 2, "disagree": 0}, "on_each_pair's_order": {"agree": 1, "disagree": 0}, "mean_difference": 0.04, "mean_absolute_difference_as_percent_of_the_mean_size": 16.0, "mean_absolute_difference_in_changes_between_members_as_percent_of_their_mean_size": 33.3}, "rev-vdW-DF2 against r²SCAN+rVV10": {"on_each_member's_sign": {"agree": 2, "disagree": 0}, "on_each_pair's_order": {"agree": 1, "disagree": 0}, "mean_difference": 0.095, "mean_absolute_difference_as_percent_of_the_mean_size": 38.0, "mean_absolute_difference_in_changes_between_members_as_percent_of_their_mean_size": 16.7}, "RPBE against r²SCAN+rVV10": {"on_each_member's_sign": {"agree": 2, "disagree": 0}, "on_each_pair's_order": {"agree": 1, "disagree": 0}, "mean_difference": 0.16, "mean_absolute_difference_as_percent_of_the_mean_size": 64.0, "mean_absolute_difference_in_changes_between_members_as_percent_of_their_mean_size": 0.0}}}, {"quantity": "the saddle's energy from the gas, in eV", "methods_and_checks": ["Plane-wave PAW DFT on slabs in the DFT code, with no zero-point terms. A learned potential proposed the structures, r²SCAN+rVV10 converged them, and any other method is a single point on those. This sort of step missed our check against measurements. Against 3 measured activation energies of hydrides' and HCl's sticking on Si(001) and Ge(001), with zero-point terms added and the lowest of our mechanisms for each, r²SCAN+rVV10 was off by 0.33 eV on average (98% of their mean size), and too low in each. On the same structures the error was 0.26 eV (77%) in HSE06-D3(BJ), 0.21 eV (62%) in rev-vdW-DF2, 0.19 eV (57%) in RPBE. An apparent activation energy of sticking is only a rough measure of the saddle's energy from the gas. RPBE has no dispersion term, so can put a state that dispersion binds, as it does a large adsorbed molecule, far too high. The methods' agreement is therefore also counted without it."], "members": [{"member": "that of growth on Si", "r²SCAN+rVV10": -0.08, "HSE06-D3(BJ)": -0.13, "rev-vdW-DF2": 0.09, "RPBE": 0.44}, {"member": "none", "r²SCAN+rVV10": -0.12, "HSE06-D3(BJ)": -0.17, "rev-vdW-DF2": 0.04, "RPBE": 0.38}], "agreement": {"margin": 0.03, "all methods but RPBE": {"on_each_member's_sign": {"agree": 0, "disagree": 2}, "on_each_pair's_order": {"agree": 1, "disagree": 0}}, "all methods": {"on_each_member's_sign": {"agree": 0, "disagree": 2}, "on_each_pair's_order": {"agree": 1, "disagree": 0}}, "HSE06-D3(BJ) against r²SCAN+rVV10": {"on_each_member's_sign": {"agree": 2, "disagree": 0}, "on_each_pair's_order": {"agree": 1, "disagree": 0}, "mean_difference": -0.05, "mean_absolute_difference_as_percent_of_the_mean_size": 50.0, "mean_absolute_difference_in_changes_between_members_as_percent_of_their_mean_size": 0.0}, "rev-vdW-DF2 against r²SCAN+rVV10": {"on_each_member's_sign": {"agree": 0, "disagree": 2}, "on_each_pair's_order": {"agree": 1, "disagree": 0}, "mean_difference": 0.165, "mean_absolute_difference_as_percent_of_the_mean_size": 165.0, "mean_absolute_difference_in_changes_between_members_as_percent_of_their_mean_size": 25.0}, "RPBE against r²SCAN+rVV10": {"on_each_member's_sign": {"agree": 0, "disagree": 2}, "on_each_pair's_order": {"agree": 1, "disagree": 0}, "mean_difference": 0.51, "mean_absolute_difference_as_percent_of_the_mean_size": 510.0, "mean_absolute_difference_in_changes_between_members_as_percent_of_their_mean_size": 50.0}}}, {"quantity": "the adsorption energy, in eV", "methods_and_checks": ["Plane-wave PAW DFT on slabs in the DFT code, with no zero-point terms. A learned potential proposed the structures, r²SCAN+rVV10 converged them, and any other method is a single point on those. This sort of step missed our check against measurements. Against 3 measured activation energies of hydrides' and HCl's sticking on Si(001) and Ge(001), with zero-point terms added and the lowest of our mechanisms for each, r²SCAN+rVV10 was off by 0.33 eV on average (98% of their mean size), and too low in each. On the same structures the error was 0.26 eV (77%) in HSE06-D3(BJ), 0.21 eV (62%) in rev-vdW-DF2, 0.19 eV (57%) in RPBE. An apparent activation energy of sticking is only a rough measure of the saddle's energy from the gas. RPBE has no dispersion term, so can put a state that dispersion binds, as it does a large adsorbed molecule, far too high. The methods' agreement is therefore also counted without it."], "members": [{"member": "that of growth on Si", "r²SCAN+rVV10": -0.36, "HSE06-D3(BJ)": -0.46, "rev-vdW-DF2": -0.29, "RPBE": 0.07}, {"member": "none", "r²SCAN+rVV10": -0.34, "HSE06-D3(BJ)": -0.41, "rev-vdW-DF2": -0.27, "RPBE": 0.07}], "agreement": {"margin": 0.03, "all methods but RPBE": {"on_each_member's_sign": {"agree": 2, "disagree": 0}, "on_each_pair's_order": {"agree": 0, "disagree": 0, "too_close_to_tell": 1}}, "all methods": {"on_each_member's_sign": {"agree": 0, "disagree": 2}, "on_each_pair's_order": {"agree": 0, "disagree": 0, "too_close_to_tell": 1}}, "HSE06-D3(BJ) against r²SCAN+rVV10": {"on_each_member's_sign": {"agree": 2, "disagree": 0}, "on_each_pair's_order": {"agree": 0, "disagree": 0, "too_close_to_tell": 1}, "mean_difference": -0.085, "mean_absolute_difference_as_percent_of_the_mean_size": 24.3, "mean_absolute_difference_in_changes_between_members_as_percent_of_their_mean_size": null}, "rev-vdW-DF2 against r²SCAN+rVV10": {"on_each_member's_sign": {"agree": 2, "disagree": 0}, "on_each_pair's_order": {"agree": 0, "disagree": 0, "too_close_to_tell": 1}, "mean_difference": 0.07, "mean_absolute_difference_as_percent_of_the_mean_size": 20.0, "mean_absolute_difference_in_changes_between_members_as_percent_of_their_mean_size": null}, "RPBE against r²SCAN+rVV10": {"on_each_member's_sign": {"agree": 0, "disagree": 2}, "on_each_pair's_order": {"agree": 0, "disagree": 0, "too_close_to_tell": 1}, "mean_difference": 0.42, "mean_absolute_difference_as_percent_of_the_mean_size": 120.0, "mean_absolute_difference_in_changes_between_members_as_percent_of_their_mean_size": null}}}, {"quantity": "the reaction energy, in eV", "methods_and_checks": ["Plane-wave PAW DFT on slabs in the DFT code, with no zero-point terms. A learned potential proposed the structures, r²SCAN+rVV10 converged them, and any other method is a single point on those. This sort of step missed our check against measurements. Against 3 measured activation energies of hydrides' and HCl's sticking on Si(001) and Ge(001), with zero-point terms added and the lowest of our mechanisms for each, r²SCAN+rVV10 was off by 0.33 eV on average (98% of their mean size), and too low in each. On the same structures the error was 0.26 eV (77%) in HSE06-D3(BJ), 0.21 eV (62%) in rev-vdW-DF2, 0.19 eV (57%) in RPBE. An apparent activation energy of sticking is only a rough measure of the saddle's energy from the gas. RPBE has no dispersion term, so can put a state that dispersion binds, as it does a large adsorbed molecule, far too high. The methods' agreement is therefore also counted without it."], "members": [{"member": "that of growth on Si", "r²SCAN+rVV10": -2.19, "HSE06-D3(BJ)": -2.24, "rev-vdW-DF2": -1.89, "RPBE": -1.55}, {"member": "none", "r²SCAN+rVV10": -2.21, "HSE06-D3(BJ)": -2.25, "rev-vdW-DF2": -1.91, "RPBE": -1.6}], "agreement": {"margin": 0.03, "all methods but RPBE": {"on_each_member's_sign": {"agree": 2, "disagree": 0}, "on_each_pair's_order": {"agree": 0, "disagree": 0, "too_close_to_tell": 1}}, "all methods": {"on_each_member's_sign": {"agree": 2, "disagree": 0}, "on_each_pair's_order": {"agree": 0, "disagree": 0, "too_close_to_tell": 1}}, "HSE06-D3(BJ) against r²SCAN+rVV10": {"on_each_member's_sign": {"agree": 2, "disagree": 0}, "on_each_pair's_order": {"agree": 0, "disagree": 0, "too_close_to_tell": 1}, "mean_difference": -0.045, "mean_absolute_difference_as_percent_of_the_mean_size": 2.0, "mean_absolute_difference_in_changes_between_members_as_percent_of_their_mean_size": null}, "rev-vdW-DF2 against r²SCAN+rVV10": {"on_each_member's_sign": {"agree": 2, "disagree": 0}, "on_each_pair's_order": {"agree": 0, "disagree": 0, "too_close_to_tell": 1}, "mean_difference": 0.3, "mean_absolute_difference_as_percent_of_the_mean_size": 13.6, "mean_absolute_difference_in_changes_between_members_as_percent_of_their_mean_size": null}, "RPBE against r²SCAN+rVV10": {"on_each_member's_sign": {"agree": 2, "disagree": 0}, "on_each_pair's_order": {"agree": 0, "disagree": 0, "too_close_to_tell": 1}, "mean_difference": 0.625, "mean_absolute_difference_as_percent_of_the_mean_size": 28.4, "mean_absolute_difference_in_changes_between_members_as_percent_of_their_mean_size": null}}}]}